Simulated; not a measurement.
{"formula": "Rb2Dy2US6", "space_group": "C2/m", "property": "refractive index and optical absorption", "method": {"name": "r²SCAN+rVV10 by independent particles, moved to HSE06's gap, without excitons, local fields, phonons or spin–orbit coupling", "program": "our DFT code", "known_error": "We have no test on magnets or with 4f electrons held in the core, and in our tests on 54 other crystals with direct gaps over 1.2 eV, it missed the refractive index measured below the gap by 3% on average."}, "notes": ["Spin–orbit coupling, which is left out, splits a partly filled f shell, and may change the gap and this spectrum markedly.", "The onsets share the error of HSE06's gap. We have no test on such magnets, and in our tests on four magnetic dioxides of actinides HSE06 missed the measured gap by 0.3 eV on average.", "The remaining notes are on the crystal's structure and ground state.", "Dy is calculated as trivalent, with its 4f electrons held in the core, so their moment and levels are left out. Its PAW file is pslibrary's, regenerated with an added f projector that was set by agreement with VASP.", "A partly filled 5f shell has several states in r²SCAN, and a calculation can end in one that is up to 0.1 eV per atom above the lowest, with another gap and another ranking of the magnetic orders.", "The ground state's moments on uranium are the spins alone, without the orbital moments that spin–orbit coupling brings. The real moments on uranium, and their order, may be quite different, or they may vanish.", "r²SCAN puts the filled 5f levels of uranium too high and the empty ones too low, so the real gap may be much wider than r²SCAN's.", "r²SCAN+rVV10 can choose the wrong magnetic order, or give one to a crystal that really has none."], "caution": "Some of these results are doubtful; see the notes after them.", "values": {"refractive_index_at_long_wavelengths": 2.05, "electronic_permittivity": 4.21, "refractive_index_at_589_nm": 2.12, "refractive_index_at_589_nm_by_polarisation": {"perpendicular to the ab plane": 2.01, "at 6° from a": 2.18, "nearly perpendicular to the ac plane": 2.18}, "birefringence_at_long_wavelengths": 0.145, "birefringence_at_589_nm": 0.177, "abbe_number": null, "onset_of_direct_absorption_at_1_per_μm_eV": 2.79, "onset_above_band_gap_eV": 0.04, "onset_of_direct_absorption_at_10_per_μm_eV": 4.51, "direct_absorption_at_589_nm_per_μm": 0, "efficiency_of_an_ideal_solar_cell_0.5_μm_thick_by_direct_absorption_percent": 3.7}, "structure": {"cell": {"a": 6.935, "b": 12.047, "c": 8.084, "beta": 106.88}, "sites": [["Rb", "4g", 0, 0.1682, 0], ["Dy", "4h", 0, 0.3334, 0.5], ["U", "2c", 0, 0, 0.5], ["S", "4i", 0.2657, 0, 0.3115], ["S", "8j", 0.2282, 0.1662, 0.6888]], "relaxed_in": "r²SCAN+rVV10", "starting_structure": "a calculated one from the Alexandria database"}, "ground_state": {"method": "r²SCAN+rVV10", "program": "our DFT code", "energy_above_hull_meV_per_atom": 7, "magnetic_order_without_4f_moments": "antiferromagnetic"}, "notes_on_the_results": {"notes": ["Every transition is moved up by 1.78 eV, which makes the least direct gap 2.75 eV, as in HSE06. That is also its band gap.", "The transition across r²SCAN+rVV10's least direct gap is forbidden or nearly so: its Kane energy 2|p|²/m is under 0.01 eV. The first transition at that point whose mean Kane energy is 1 eV or more lies 2.50 eV higher.", "Some polarisation reaches 1 per μm at 2.76 eV, but from 3.20 to 3.42 eV none does, and only at 3.48 eV do they all. The first polarisation lies at 6° from a and the last at 25° from c, 81° apart. In between, the strongest absorption falls back to 0.03 per μm, at 3.37 eV.", "Up to 10 eV, the mean ε₂, smoothed by 0.1 eV, has peaks of 0.69 at 3.6 eV, 5.4 at 5.6 eV and 6.9 at 9.0 eV.", "The mean index rises by 0.0617 from 656 to 486 nm, for an Abbe number of 18.2, which doesn't count, since the crystal absorbs at or near those wavelengths.", "Sunlight (AM1.5G) offers 3.5 mA/cm² above the band gap of 2.75 eV, of which a film 500 nm thick on a mirror, with no reflection at its front, absorbs 1.7. With only the radiative loss of a perfect absorber with that gap, a film's efficiency would be 3.7%. That is as uncertain as the absorption near the edge.", "The shift exceeds the gap that it corrects, so the strength of the absorption near the edge is uncertain. Where that absorption is strong, the index is uncertain too, even at long wavelengths. In a magnet one shift for all transitions is crude, and those within an ion's own shell, which colour many such crystals, are missing. Its magnetic order, with its orbitals, has less symmetry than the given structure, and so adds to any difference between polarisations. Domains, or warmth, would average that part out. With uranium, spin–orbit coupling could lower the edge by anything from almost nothing to about 1.2 eV, and no value from this spectrum is corrected for that. If p, d or f levels of uranium form a band edge, spin–orbit coupling mixes them, which can brighten a weak or forbidden transition, though not one that parity forbids, and can shrink the spread between polarisations. The 4f electrons of Dy are held in the core, so every transition from or to them is missing, and the real crystal can absorb light below these onsets. r²SCAN+rVV10 misplaces the f levels of uranium, so the transitions from or to them are unreliable.", "A weaker band lies below the main absorption, and the onset at 1 per μm may be either's.", "The remaining notes are on the crystal's structure and ground state.", "In its magnetic order, a distortion strains the crystal by up to 0.3%, which is averaged out in the structure that is given."]}, "run_times": {"this_property": ["Our DFT code, HSE06 single point with band energies, with its SCF unconverged (22 atoms, 12 k-points, bands at 7 k-points, spin-polarised): 57 s on 32 vCPUs (AMD EPYC).", "Our DFT code, HSE06 single point with band energies, 2 runs (22 atoms, 12 k-points, bands at 7 k-points, spin-polarised): 17 to 41 min each on 32 vCPUs.", "Our DFT code, PBEsol+U single point, 2 runs (22 atoms, 6 k-points, spin-polarised): 25 s to 6.0 min each on 4 vCPUs (Intel Xeon).", "Our DFT code, PBEsol+U search for the lowest filling of the orbitals (22 atoms, 6 k-points, spin-polarised, light settings): 4.3 min on 4 vCPUs (Intel Xeon).", "Our DFT code, r²SCAN+rVV10 single point with independent-particle optics, with its SCF unconverged, 2 runs (22 atoms, 72 k-points, spin-polarised): 9.9 min (1 k-point for the optics, 79 empty bands) and 10 min (158 empty bands) on 16 vCPUs (Intel Xeon).", "Our DFT code, r²SCAN+rVV10 single point with independent-particle optics, 2 runs (22 atoms, 72 k-points, spin-polarised): 17 min (1 k-point for the optics, 79 empty bands) and 52 min (158 empty bands, k·p interpolation between the k-points) on 32 vCPUs (Intel Xeon).", "Together these used 74 vCPU-hours."]}}